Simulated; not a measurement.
{"formula": "In14SnSb", "space_group": "Amm2", "property": "Mössbauer parameters", "of": {"nucleus": "119Sn"}, "method": {"name": "r²SCAN", "program": "dft", "known_error": "In our tests its isomer shifts missed 27 measured ones by 0.12 mm/s on average, and its splittings were typically a quarter off, and too large for tin(II)."}, "notes": ["The parameters are for atoms at rest. Velocities are for the γ ray of 23.87 keV. The splitting has the sign of eQVzz, for the excited level's tabulated quadrupole moment Q of −132 mb (Stone, IAEA, INDC(NDS)-0833, 2021).", "The isomer shift is against CaSnO₃ or SnO₂, from the density at the nucleus by a straight line that is fitted to the measured shifts of 27 sites. How well it ranks similar crystals hasn't been tested.", "Spin–orbit coupling is left out, which can move the gradients at and beside In, Sn and Sb. In our tests it moved some heavy elements' by next to nothing, and Bi's in Bi₂Se₃ by over half.", "The remaining notes are on the crystal's structure and ground state.", "r²SCAN puts grey tin, the reference for Sn, about 0.1 eV per atom too far below white tin, the metal (against the real difference in Mehl et al., arXiv:2010.07168). So a metal's formation energy can be about 0.1 eV too high for each Sn atom, as our fit to measured intermetallics also finds, with a wide scatter. That changes its energy above the hull only where elemental Sn is a competing phase."], "caution": "The crystal's structure or ground state is in some doubt; see the notes after the results.", "values": {"sites": {"Sn": {"isomer_shift_mm_per_s": 2.67, "quadrupole_splitting_mm_per_s": 1.02, "Vzz_1e21_V_per_m2": -11.5, "asymmetry": 0.67, "Vzz_axis": "along a (towards a neighbouring In)"}}}, "structure": {"cell": {"a": 11.841, "b": 6.43, "c": 11.34}, "sites": [["In", "2a", 0, 0, 0], ["In", "2a", 0, 0, 0.5025], ["In", "4c", 0.2466, 0, 0.2556], ["In", "4c", 0.2458, 0, 0.7541], ["In", "4d", 0, 0.2503, 0.7512], ["In", "4e", 0.5, 0.2567, 0.0146], ["In", "8f", 0.2402, 0.2499, 0.5047], ["Sn", "2b", 0.5, 0, 0.7727], ["Sb", "2b", 0.5, 0, 0.2508]], "relaxed_in": "r²SCAN", "starting_structure": "a calculated one from the Alexandria database"}, "ground_state": {"method": "r²SCAN", "program": "dft", "energy_above_hull_meV_per_atom": 44, "magnetic_order": "none"}, "notes_on_the_results": {"notes": ["At Sn, a coarser mesh of k-points changes the quadrupole splitting by 0.07 mm/s.", "By Löwdin's projections, Sn's valence shell holds 1.53 s and 2.36 p electrons, of which the p orbital along the axis of Vzz holds 0.87 electrons, and the two across it 0.74 each on average. These counts move charge from anions to cations, so they compare only between sites with like neighbours, and to about 0.03 electron. In our tests an imbalance of under 0.2 electron followed the gradient poorly. In a few test crystals an s electron was worth about +3.6 mm/s of shift, and a p electron −0.4.", "The remaining notes are on the crystal's structure and ground state.", "The crystal's relaxation moved far from the starting structure."]}, "run_times": {"this_property": ["r²SCAN single point with electric field gradients, 2 runs (16 atoms): 45 s (256 k-points) and 70 s (500 k-points) on 16 vCPUs (Intel Xeon).", "r²SCAN single point (16 atoms, 540 k-points): 79 s on 16 vCPUs (Intel Xeon).", "Together these used 52 vCPU-minutes."]}}